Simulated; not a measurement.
{"formula": "SrNiIrGe2", "space_group": "I-4m2", "property": "plasma frequency and Fermi velocity", "method": {"name": "r²SCAN", "program": "The DFT code and BoltzTraP2 26.3.1", "known_error": "In our tests on 28 metals, its plasma frequencies missed the measured ones by 13% in the median and were mostly too high, most of all in the magnets Fe and FeSn, at 1.7 and 2.6 times the measured."}, "notes": ["BoltzTraP2 interpolated the bands from 702 irreducible k-points. The sums over the Fermi surface are at 300 K, without spin–orbit coupling. The plasma frequency is Drude's, unscreened. All electrons are taken to have one mean free path λ, which isn't calculated. Correlations that make electrons heavier are left out.", "These are the figures of the magnetic order that is given, and can change much with that order."], "caution": "The crystal's structure or ground state is in some doubt; see the notes after the results.", "values": {"plasma_frequency_eV": 4.07, "rms_fermi_velocity_1e5_m_per_s": 5.25, "resistivity_times_mean_free_path_1e-16_ohm_m2": 16.5, "lowest_plasma_frequency_eV": 4.05, "highest_plasma_frequency_eV": 4.1, "resistivity_times_mean_free_path_along_best_axis_1e-16_ohm_m2": 15.9, "resistivity_times_mean_free_path_along_worst_axis_1e-16_ohm_m2": 17.9}, "structure": {"cell": {"a": 4.128, "c": 10.893}, "sites": [["Sr", "2a", 0, 0, 0], ["Ni", "2c", 0, 0.5, 0.25], ["Ir", "2d", 0, 0.5, 0.75], ["Ge", "4e", 0, 0, 0.3667]], "relaxed_in": "r²SCAN", "starting_structure": "a calculated one from the Open Quantum Materials Database"}, "ground_state": {"method": "r²SCAN", "program": "dft", "energy_above_hull_meV_per_atom": 34, "magnetic_order": "antiferromagnetic", "kind_of_order_is_decided_in_this_method": false}, "notes_on_the_results": {"notes": ["The plasma frequency is 4.05 eV in the ab plane and 4.10 along c, with a root mean square of 4.07. On their own k-mesh, these sums have 0.43 states per eV and atom at the Fermi level.", "The resistivity times λ is 15.9 × 10⁻¹⁶ Ω m² in the ab plane and 17.9 along c, with a harmonic mean of 16.5.", "The remaining notes are on the crystal's structure and ground state.", "The magnetic order is undecided, since the lowest states are too close to rank with confidence. DFT often gives a metal weak moments that the real one lacks, so this one's may not be real."]}, "run_times": {"this_property": ["r²SCAN single point with band energies, 7 runs (10 atoms, 486 k-points, spin-polarised): from 21 s (bands at 50 k-points) to 1.8 min (bands at 702 k-points) on 16 vCPUs (AMD EPYC), summing to 6.6 min.", "BoltzTraP2, band interpolation and Boltzmann transport, 4 runs (10 atoms, 12 bands): from 7 s (50 irreducible k-points) to 9 s (702 irreducible k-points) on 4 vCPUs (AMD EPYC), summing to 31 s.", "Together these used 1.8 vCPU-hours."]}}